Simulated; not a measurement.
{"formula": "Zr3O", "space_group": "R-3c", "property": "relaxed structure and formation energy", "method": {"name": "r²SCAN", "program": "dft", "known_error": "On compounds other than oxides and halides in our tests, it missed measured formation enthalpies by 0.06 eV per atom and volumes by 1.6% on average."}, "notes": ["A learned potential took the relaxation's first steps, and DFT finished it. No distortion of lower symmetry was looked for, except any that an order of spins or orbitals brings, so the crystal may be unstable against one.", "The hull is built from a list of measured and predicted phases of these elements, in the same method. Most of those were relaxed by a learned potential and then loosely by DFT, which in a few left the potential's cell as it was.", "In our tests the cohesive energies of 22 transition metals missed by 0.4 eV per atom on average, and a compound carries its elements' errors in proportion.", "The states at the Fermi level are averaged over about 0.1 eV.", "The formation energy is relative to ω-Zr (lower in r²SCAN than its usual form) and O₂ molecules."], "values": {"formation_energy_eV_per_atom": -1.521, "energy_above_hull_meV_per_atom": 0, "cohesive_energy_eV_per_atom": 6.5, "band_gap_eV": 0.0, "states_at_fermi_level_per_eV_per_atom": 0.34, "unenhanced_sommerfeld_coefficient_mJ_per_K2_per_mol_of_atoms": 0.81, "density_g_per_cm3": 6.69, "volume_Å3_per_atom": 17.99, "magnetic_order": "none", "dimensions_of_bonding": 3, "is_polar": false, "nearest_neighbours_Å": {"Zr–O": 2.27}, "neighbours": {"Zr": "2 O at 2.27 Å (134° apart) and 12 Zr at 3.20 to 3.35 Å", "O": "6 Zr at 2.27 Å [OZr₆ octahedron]"}, "lowest_mixture_of_other_formulas": [{"formula": "Zr5O2", "space_group": "C2/c", "share_of_atoms": 0.583, "formation_energy_eV_per_atom": -1.713, "structure_is_from": "Alexandria"}, {"formula": "Zr4O", "space_group": "R-3", "share_of_atoms": 0.417, "formation_energy_eV_per_atom": -1.219, "structure_is_from": "the Materials Project"}], "energy_above_that_mixture_meV_per_atom": -13}, "measured": ["Measured at an unlisted temperature: a = 5.629 Å and c = 15.593 Å (Comptes Rendus Hebdomadaires des Seances de l'Academie des Sciences, Serie C, Sciences Chimiques 267, 820, 1968; COD 1535864). The relaxed volume is 0.9% larger. In the measured cell, the relaxed fractional coordinates put every atom within 0.02 Å of its measured place.", "Measured: volume 17.83 Å³/atom (diffraction)."], "structure": {"cell": {"a": 5.656, "c": 15.581}, "sites": [["Zr", "18e", 0.3419, 0, 0.25], ["O", "6b", 0, 0, 0]], "relaxed_in": "r²SCAN", "before_relaxation": {"source": "a measured one from the Crystallography Open Database", "space_group": "R-3c", "cell": {"a": 5.629, "c": 15.593}, "sites": [["Zr", "18e", 0.34, 0, 0.25], ["O", "6b", 0, 0, 0]]}}, "notes_on_the_results": {"notes": ["Another structure of this formula, one from the Materials Project in space group R32, lies 1 meV per atom above the crystal, which counts as a tie, and has nearly the same volume.", "The relaxed crystal is itself among the listed phases, one from the Materials Project, and the Materials Project or the COD lists a sample in its space group.", "No lower state came from starting with parallel spins."]}, "run_times": {"relaxation_and_ground_state": ["r²SCAN single point, 5 runs (8 atoms): from 5 s (245 k-points, light settings) to 29 s (245 k-points, spin-polarised, light settings) on 4 vCPUs (Intel Xeon), summing to 85 s.", "r²SCAN relaxation (8 atoms, 320 k-points, 5 steps): 44 s on 16 vCPUs (Intel Xeon).", "r²SCAN single point with band energies (8 atoms, 7×7×7 k-mesh, bands at 189 k-points): 16 s on 16 vCPUs (Intel Xeon).", "Together these used 22 vCPU-minutes."]}}